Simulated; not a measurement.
{"formula": "Rb3NaOs2O8", "space_group": "P-3m1", "property": "effective masses", "method": {"name": "r²SCAN without spin–orbit coupling or phonons, as the bare bands' conductivity masses, averaged over each edge's carriers at 300 K", "program": "The DFT code and BoltzTraP2 26.3.1"}, "notes": ["A carrier's mass is the harmonic mean over directions.", "The distance to the next band is the least at one k-point, among the states within 0.1 eV of the edge.", "The masses are averaged over magnetic domains.", "Spin–orbit coupling on its heavy atoms can change the masses markedly.", "The moments are held in their order, which a real crystal may have lost at 300 K. Another order, even of nearly the same energy, can halve or double a heavy mass.", "The remaining notes are on the crystal's structure and ground state.", "With spin–orbit coupling a gap in r²SCAN is usually too narrow, so it needn't be nearer the real one than the gap without.", "The magnetic orders were compared without spin–orbit coupling, which is strong on Os, and can change which is lowest.", "r²SCAN can choose the wrong magnetic order, or give one to a crystal that really has none."], "caution": "Some of these results are doubtful; see the notes after them.", "values": {"electron_mass_mₑ": 8.8, "electron_density_of_states_mass_mₑ": 7.3, "effective_density_of_conduction_states_at_300_K_per_cm3": 5e+20, "distance_to_the_next_conduction_band_of_its_spin_eV": 0.01, "hole_mass_mₑ": 15, "hole_masses_by_direction_mₑ": {"in the ab plane": 12, "along c": 31}, "hole_density_of_states_mass_mₑ": 12, "effective_density_of_valence_states_at_300_K_per_cm3": 1e+21, "distance_to_the_next_valence_band_of_its_spin_eV": 0.0}, "structure": {"cell": {"a": 6.072, "c": 7.948}, "sites": [["Rb", "1a", 0, 0, 0], ["Rb", "2d", "1/3", "2/3", 0.3501], ["Na", "1b", 0, 0, 0.5], ["Os", "2d", "1/3", "2/3", 0.7863], ["O", "2d", "1/3", "2/3", 0.0085], ["O", "6i", 0.1768, 0.8232, 0.6938]], "relaxed_in": "r²SCAN", "starting_structure": "a calculated one, made by putting other elements into a structure from the Materials Project or the Crystallography Open Database and relaxing it with the learned potential PET-OMat"}, "ground_state": {"method": "r²SCAN", "program": "dft", "energy_above_hull_meV_per_atom": 53, "magnetic_order": "antiferromagnetic"}, "notes_on_the_results": {"notes": ["The gap of these bands, 1.25 eV, is well under HSE06's, 2.45, so their edges may be other states than the real ones, or have other shapes.", "The magnetic cell is twice as large as the crystal's primitive cell. That folds the bands, so the next band can be the same one, brought from another wavevector.", "The remaining notes are on the crystal's structure and ground state.", "Without a U, the gap in r²SCAN of a compound with moments on an open d shell can be several times too narrow."], "on_the_method": {"known_error": "We have no test on magnets or on bands as narrow as its electrons' and holes', whose masses depend strongly on the functional, and whose real carriers often hop as small polarons."}}, "run_times": {"this_property": ["r²SCAN single point with band energies, 5 runs (28 atoms, 72 k-points, spin-polarised): from 37 s (bands at 35 k-points) to 2.9 min (bands at 224 k-points) on 16 vCPUs (Intel Xeon), summing to 8.1 min.", "BoltzTraP2, band interpolation and Boltzmann transport (28 atoms, 16 bands, 219 irreducible k-points): 4 s on 4 vCPUs (AMD EPYC).", "Together these used 2.2 vCPU-hours."]}}